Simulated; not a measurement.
{"formula": "Ta4Co3", "space_group": "P6/mmm", "property": "electric field gradients and quadrupole couplings", "method": {"name": "r²SCAN", "program": "dft", "known_error": "In our tests on 74 crystals, none a known magnet or with a U, 83 quadrupole couplings lay typically 10% from the measured ones, but small ones can be far off, and in four salts with nearly degenerate d orbitals Fe's Mössbauer splittings were mostly 1.6 to 3 times too large."}, "notes": ["The gradients are for atoms at rest. Vzz is the tensor's principal value of largest size. A coupling is the size of eQVzz/h, for the isotope's tabulated quadrupole moment Q (Stone, IAEA, INDC(NDS)-0833, 2021). A site's number counts its element's sites in the structure's order.", "Spin–orbit coupling is left out, which can move the gradients at and beside Ta. In our tests it moved some heavy elements' by next to nothing, and Bi's in Bi₂Se₃ by over half.", "The gradients are those of the magnetic state, whose order, uneven filling of the orbitals or slight distortion can give a site a gradient or an asymmetry that the structure's symmetry forbids. Where it makes a site's atoms differ, the largest is given. An NQR line leaves out the hyperfine field of that order, which would split it.", "The remaining notes are on the crystal's structure and ground state.", "r²SCAN puts the magnetic metals Cr, Fe and Co too low in energy beside many of their compounds, so one that has been made can seem unstable, most of all where that element is among its competing phases.", "r²SCAN can give a metal moments that are too large, or that the real one lacks, and can choose the wrong order."], "caution": "Some of these results are doubtful; see the notes after them.", "values": {"sites": {"Ta1": {"Vzz_1e21_V_per_m2": -5.26, "asymmetry": 0.0, "isotope": "181Ta", "quadrupole_coupling_size_MHz": 403, "highest_NQR_line_MHz": 86.4}, "Ta2": {"Vzz_1e21_V_per_m2": 25.9, "asymmetry": 0.0, "isotope": "181Ta", "quadrupole_coupling_size_MHz": 1984, "highest_NQR_line_MHz": 425}, "Co": {"Vzz_1e21_V_per_m2": -7.34, "asymmetry": 0.19, "Vzz_axis": "at right angles to c", "isotope": "59Co", "quadrupole_coupling_size_MHz": 74.6, "highest_NQR_line_MHz": 15.9}}}, "structure": {"cell": {"a": 4.843, "c": 5.028}, "sites": [["Ta", "2c", "1/3", "2/3", 0], ["Ta", "2e", 0, 0, 0.2506], ["Co", "3g", 0.5, 0, 0.5]], "relaxed_in": "r²SCAN", "starting_structure": "a calculated one from the Alexandria database"}, "ground_state": {"method": "r²SCAN", "program": "dft", "energy_above_hull_meV_per_atom": 100, "magnetic_order": "antiferromagnetic"}, "notes_on_the_results": {"notes": ["By Löwdin's projections, Co's d orbitals hold 7.75 electrons, and dxy + dx²−y² − (dxz + dyz)/2 − dz² is −0.25, with z along the axis of Vzz. These counts move charge from anions to cations, so they compare only between sites with like neighbours, and to about 0.03 electron. A positive imbalance makes Vzz more positive, but uneven p orbitals, which aren't counted, often outweigh it.", "At Ta1 and Ta2, a coarser mesh of k-points may change the gradient by up to a quarter, or by 0.04 × 10²¹ V/m² where it is small."]}, "run_times": {"this_property": ["r²SCAN single point with electric field gradients, 2 runs (14 atoms, spin-polarised): 26 s (1,183 k-points) and 27 s (500 k-points) on 16 vCPUs (AMD EPYC).", "r²SCAN single point (14 atoms, 500 k-points, spin-polarised): 26 s on 16 vCPUs (AMD EPYC).", "Together these used 21 vCPU-minutes."]}}